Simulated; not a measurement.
{"formula": "CsInNpSe3", "space_group": "P2_1/m", "property": "plasma frequency and Fermi velocity", "method": {"name": "r²SCAN+rVV10", "program": "The DFT code and BoltzTraP2 26.3.1", "known_error": "In our tests on 28 metals, its plasma frequencies missed the measured ones by 13% in the median and were mostly too high, most of all in the magnets Fe and FeSn, at 1.7 and 2.6 times the measured."}, "notes": ["BoltzTraP2 interpolated the bands from 384 irreducible k-points. The sums over the Fermi surface are at 300 K, without spin–orbit coupling. The plasma frequency is Drude's, unscreened. All electrons are taken to have one mean free path λ, which isn't calculated. Correlations that make electrons heavier are left out.", "In reality an actinide's 5f bands are much changed by spin–orbit coupling and by correlation, which are left out, so these figures are only a rough guide wherever those bands reach the Fermi level.", "These are the figures of the magnetic order that is given, and can change much with that order.", "The remaining notes are on the crystal's structure and ground state.", "A partly filled 5f shell has several states in r²SCAN, and a calculation can end in one that is up to 0.1 eV per atom above the lowest, with another gap and another ranking of the magnetic orders.", "The ground state's moments on neptunium are the spins alone, without the orbital moments that spin–orbit coupling brings. The real moments on neptunium, and their order, may be quite different, or they may vanish.", "r²SCAN puts the filled 5f levels of neptunium too high and the empty ones too low, which can close a gap, and then makes its magnetic order unreliable.", "r²SCAN+rVV10 can give a metal moments that are too large, or that the real one lacks, and can choose the wrong order."], "caution": "Some of these results are doubtful; see the notes after them.", "structure": {"cell": {"a": 9.139, "b": 4.101, "c": 11.538, "beta": 108.37}, "sites": [["Cs", "2e", 0.2394, 0.25, 0.2854], ["In", "2e", 0.1216, 0.25, 0.5708], ["Np", "2e", 0.6472, 0.25, 0.1527], ["Se", "2e", 0.1166, 0.25, 0.8019], ["Se", "2e", 0.5854, 0.25, 0.8922], ["Se", "2e", 0.6667, 0.25, 0.4099]], "relaxed_in": "r²SCAN+rVV10", "starting_structure": "a calculated one from the Alexandria database"}, "values": {"plasma_frequency_eV": 1.62, "rms_fermi_velocity_1e5_m_per_s": 3.57, "resistivity_times_mean_free_path_1e-16_ohm_m2": 75.2, "lowest_plasma_frequency_eV": 0.15, "highest_plasma_frequency_eV": 2.75, "resistivity_times_mean_free_path_along_best_axis_1e-16_ohm_m2": 26.6, "resistivity_times_mean_free_path_along_worst_axis_1e-16_ohm_m2": null, "spin_polarisation_of_current_percent": 34}, "ground_state": {"method": "r²SCAN+rVV10", "program": "dft", "energy_above_hull_meV_per_atom": 58, "magnetic_order": "ferromagnetic", "kind_of_order_is_decided_in_this_method": false}, "notes_on_the_results": {"notes": ["The plasma frequency is 2.75 eV along b, 0.57 at 2° from [101] and 0.15 at 12° from [10−1], with a root mean square of 1.62.", "The resistivity times λ is 26.6 × 10⁻¹⁶ Ω m² along b, 467 along [101] and 5900 at 13° from [10−1], with a harmonic mean of 75.2. A product of over 999 isn't given as a value, since it is only rough, and the k-mesh's noise can make it far too low.", "The mean plasma frequency is 1.33 eV for the majority spin and 0.93 eV for the minority spin, which add in squares. In these sums the two spins have 0.25 and 0.02 states per eV and atom, with root-mean-square velocities of 3.06 and 6.86 × 10⁵ m/s. With one relaxation time, the current's spin polarisation is 34%, in favour of the majority spin.", "A plasma frequency under 0.2 eV may be mostly the k-mesh's noise.", "Its free electrons move almost only along one direction. Such a metal often opens a gap by a Peierls distortion, which needs a larger cell or less symmetry than the relaxation allows.", "The remaining notes are on the crystal's structure and ground state.", "The magnetic order is undecided, since the lowest states are too close to rank with confidence."]}, "run_times": {"this_property": ["r²SCAN+rVV10 single point with band energies, 5 runs (12 atoms, 240 k-points, spin-polarised): from 15 min (bands at 59 k-points) to 21 min (bands at 320 k-points) on 16 vCPUs (Intel Xeon), summing to 95 min.", "BoltzTraP2, band interpolation and Boltzmann transport, 3 runs (12 atoms, 5 bands): from 3 s (384 irreducible k-points) to 4 s (155 irreducible k-points) on 4 vCPUs (AMD EPYC), summing to 11 s.", "Together these used 25 vCPU-hours."]}}